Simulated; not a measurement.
{"formula": "YRh2In", "space_group": "Fm-3m", "property": "orbital make-up of the electronic states", "method": {"name": "r²SCAN, with Löwdin's projections of the states", "program": "our DFT code", "known_error": "In our tests on 61 crystals, our DFT code and VASP agreed within 0.05 eV on a centre and 1 point on a share nine times in ten, but another choice of orbitals often changes a share by 10 to 60% of itself, and typically moves a centre by 0.1 eV, or by 0.3 for an early metal's d and 0.7 for a metal's p."}, "notes": ["Our DFT code projects the states on free atoms' orbitals, made orthogonal by Löwdin's method, and our own script averages over energy, so counts and shares are approximate.", "A shell's centre is the mean energy of the middle 80% of its filled states, over all its element's atoms, and its marks are the means around their 10% and 90% points. Its count includes its share of the bonds, so a formally empty shell has one too.", "Energies are from the Fermi level, and states are counted down to −12 eV, or −17 for Y 4d, In 5s and In 5p. A shell may have gaps between its marks, so its centre is a mean and needn't be a level. Weight in a distant band can pull a mark far out, and the centre too.", "Densities of states are of both spins, and are converged to about 5%, except beside narrow peaks and in dips. Those at the Fermi level are averaged over about 0.1 eV, so beside a steep edge they take in its tail.", "The rest of the states lies in shells that aren't named, such as most elements' outer s, or in no orbital, as between the atoms. Most metals' empty p shells aren't projected on, so their neighbours' counts and shares take in part of that weight.", "The d shell of Y is wide enough to take in part of the neighbours' states, so its weight in the filled states and at the Fermi level can be too high.", "These states are calculated without spin–orbit coupling, which would split In 5p."], "structure": {"cell": {"a": 6.599}, "sites": [["Y", "4a", 0, 0, 0], ["Rh", "8c", 0.25, 0.25, 0.25], ["In", "4b", 0.5, 0.5, 0.5]], "relaxed_in": "r²SCAN", "starting_structure": "a calculated one from the Materials Project"}, "values": {"filled_shells": {"Y 4d": {"electrons_per_atom": 2.1, "centre_eV": -3.03, "lower_mark_eV": -5.9, "upper_mark_eV": -0.9}, "Rh 4d": {"electrons_per_atom": 8.4, "centre_eV": -2.58, "lower_mark_eV": -4.0, "upper_mark_eV": -1.5}, "In 5s": {"electrons_per_atom": 1.1, "centre_eV": -6.51, "lower_mark_eV": -7.6, "upper_mark_eV": -1.9}, "In 5p": {"electrons_per_atom": 2.1, "centre_eV": -3.32, "lower_mark_eV": -4.7, "upper_mark_eV": -0.9}}, "states_at_the_fermi_level_per_eV_per_atom": 0.25, "mean_states_per_eV_per_atom_in_ranges_from_the_fermi_level": {"−1.5 to 0 eV": 0.43, "−0.3 to 0 eV": 0.12, "0 to 0.3 eV": 0.82, "0 to 1.5 eV": 0.58}, "shares_at_the_fermi_level_percent": {"Rh 4d": 40, "In 5p": 27, "Y 4d": 23, "the rest": 9}, "states_at_the_fermi_level_per_eV_per_atom_of_its_element": {"Y 4d": 0.23, "Rh 4d": 0.2, "In 5s": 0.004, "In 5p": 0.27}}, "ground_state": {"method": "r²SCAN", "program": "our DFT code", "energy_above_hull_meV_per_atom": 0, "magnetic_order": "none"}, "notes_on_the_results": {"notes": ["Within 1.5 eV of the Fermi level the density of states, per eV and atom and averaged over about 0.1 eV, is highest (1.01) at +0.20 eV. It stays above half of that from +0.08 to +0.72 eV. Within 1.5 eV of the Fermi level it is lowest (0.11) at −0.15 eV."]}, "run_times": {"this_property": ["Our DFT code, r²SCAN single point with density of states (4 atoms, 9×9×9 k-mesh, 17×17×17 k-mesh for the density of states): 9 s on 4 vCPUs (AMD EPYC)."]}}